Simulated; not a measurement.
{"material": "Bi(0001) on MoN(10−11) (δ-MoN structure)", "family": "metal films on conducting carbides and nitrides", "design": {"metal": "Bi(0001)", "substrate": "MoN(10-11)"}, "interface": "Bi(0001) on MoN(10−11) (δ-MoN structure)", "metal_structure": "α-arsenic", "model": "A clean film on a clean face, at 0 K. It is strained to a common cell with at least six of its atoms to a layer, and never to a smaller one or a multiple of that, even where the two lattices match, so it usually meets the face at many different sites. The work of adhesion is the work to part them, or twice the metal's surface energy if that is less. The contact angle follows from it by the Young–Dupré equation.", "method": "r²SCAN+rVV10 with PAW at 450 eV, in the DFT code. The learned potential PET-MAD searched for the face's reconstruction and the film's placing, and DFT relaxed the lowest that it found, with the ceramic's lower half held and the film's outer layers rigid. There is no dipole correction. The metal's surface energy is for the film's own strain, by r²SCAN+rVV10, with its own PAW datasets and a smooth cutoff centred on 330 eV. The crystal was strained in the plane as the film is, and its planes' spacing was relaxed. A slab of eight such planes, with one cell in the plane and so no room to reconstruct, was relaxed along its normal, and counted from that crystal. Left free, its planes had moved sideways by under 0.5 Å. With no strain that method gives 0.31 J/m², against 0.31 at 450 eV in the DFT code. Each material's crystal, the ceramic's surface energy and an insulator's band edges were calculated once beforehand, and aren't among this design's timed runs. The crystals and edges are from the DFT code, and a surface energy whose method isn't given above is from the DFT code.", "check_against_measurements": {"summary": "The work of adhesion was compared with published wetting, mostly read at second hand (Samsonov 1980, Xiao 1996, Nicholas 1998, Frage 2002, and others). Nearly all is of liquid drops, whose works were divided by 0.78, the median ratio of the liquids' measured tensions to the calculated surface energies. Only six pairs on these crystals were scored, too few for a verdict. Changes between Ag, Cu, Co and Ni on TiN were 0.89 J/m² off, against 1.68 for predicting none. The one change of substrate was 2.7 J/m² off, against a single doubtful angle for Co on ZrN, so the least change is supported only for a change of metal. On TiN and TiC, Ag, Cu, Co and Sn came out 0.5 to 1.2 J/m² too high. Pairs that reacted in the laboratory or were disputed were left out, though some are allowed here, such as Co on TiC. The angle was not scored, and the height is unchecked. Those six are all on the rock salt structure. Two that were found later, Cu on Mo₂C and Ag on Ti₂SnC, were missed by 0.1 and 0.2 J/m². The second was calculated to wet fully, so its value is just twice silver's surface energy. The other structures are unchecked, as are films of Sb, Bi and compounds.", "properties": {"work of adhesion": {"bar": "missed, with an error in a change of 1.30 J/m² where at most 0.45 was allowed, on 4 independent changes where 8 were needed", "least_change_taken_as_resolved": "1.5 J/m²"}}}, "warnings": ["There is no spin–orbit coupling, which weakens the bonds of metallic bismuth, and lowers the conduction edge of a compound of lead or bismuth."], "caution": "Some of these results are doubtful; see the notes after them.", "work_of_adhesion_J_per_m2": 0.48, "work_to_part_J_per_m2": 1.25, "work_to_part_before_sides_relax_J_per_m2": 1.35, "work_to_part_by_PET_MAD_J_per_m2": 0.91, "given_back_as_sides_relax_J_per_m2": {"film": 0.06, "ceramic": 0.04}, "contact_angle_degrees": 0, "metal_surface_energy_J_per_m2": 0.24, "ceramic_surface_energy_mean_of_both_faces_J_per_m2": 2.66, "first_layer_above_highest_ceramic_atom_angstrom": 2.39, "first_layer_to_nearest_ceramic_atom": {"Bi–N": {"least_angstrom": 3.1, "mean_angstrom": 3.25, "film_atoms": 8, "film_atoms_near_the_least": 6, "near_means_within_angstrom": 0.35}, "Bi–Mo": {"least_angstrom": 2.77, "mean_angstrom": 2.91, "film_atoms": 8, "film_atoms_near_the_least": 8, "near_means_within_angstrom": 0.35}}, "in_the_top_angstrom_of_a_cell_of_the_bare_face": "4 N and 4 Mo", "area_angstrom2": 128.8, "film_principal_strains": [-0.042, -0.0504], "angle_as_laid_between_film_shortest_in_plane_bond_and_face_shortest_repeat_degrees": 0.0, "k_mesh": [2, 2, 1], "crystals": ["MoN is indexed in P63mc, with a = 5.723 Å, c = 5.630 Å, as DFT relaxed it. It started from the Crystallography Open Database's entry 1532798, which PET-MAD relaxed first.", "Bi is indexed in R-3m, with a = 4.521 Å, c = 12.034 Å, as DFT relaxed it. It started from the Crystallography Open Database's entry 9009658, which PET-MAD relaxed first."], "structure_relaxed_by_PET_MAD": {"cell_angstrom": [[-10.068, 5.347, 0.0], [-3.948, -10.695, 0.0], [0.0, 0.0, 33.687]], "elements": ["N", "N", "N", "N", "N", "N", "Mo", "Mo", "Mo", "Mo", "Mo", "Mo", "Mo", "Mo", "Mo", "Mo", "Mo", "Mo", "N", "N", "N", "N", "N", "N", "N", "N", "N", "N", "N", "N", "Mo", "Mo", "Mo", "Mo", "Mo", "Mo", "Mo", "Mo", "Mo", "Mo", "Mo", "Mo", "N", "N", "N", "N", "N", "N", "N", "N", "N", "N", "N", "N", "Mo", "Mo", "Mo", "Mo", "Mo", "Mo", "Mo", "Mo", "Mo", "Mo", "Mo", "Mo", "N", "N", "N", "N", "N", "N", "N", "N", "N", "N", "N", "N", "Mo", "Mo", "Mo", "Mo", "Mo", "Mo", "Mo", "Mo", "Mo", "Mo", "Mo", "Mo", "N", "N", "N", "N", "N", "N", "N", "N", "N", "N", "N", "N", "Mo", "Mo", "Mo", "Mo", "Mo", "Mo", "Mo", "Mo", "Mo", "Mo", "Mo", "Mo", "N", "N", "N", "N", "N", "N", "N", "N", "N", "N", "N", "N", "Mo", "Mo", "Mo", "Mo", "Mo", "Mo", "Mo", "Mo", "Mo", "Mo", "Mo", "Mo", "N", "N", "N", "N", "N", "N", "Bi", "Bi", "Bi", "Bi", "Bi", "Bi", "Bi", "Bi", "Bi", "Bi", "Bi", "Bi", "Bi", "Bi", "Bi", "Bi", "Bi", "Bi", "Bi", "Bi", "Bi", "Bi", "Bi", "Bi", "Bi", "Bi", "Bi", "Bi", "Bi", "Bi", "Bi", "Bi", "Bi", "Bi", "Bi", "Bi", "Bi", "Bi", "Bi", "Bi", "Bi", "Bi", "Bi", "Bi", "Bi", "Bi", "Bi", "Bi"], "positions_angstrom": [[-11.019, -1.142, 5.5], [-8.979, -6.489, 5.5], [-2.991, -1.142, 5.5], [-10.013, -3.822, 5.52], [-4.025, 1.526, 5.52], [-1.985, -3.822, 5.52], [-7.929, -3.026, 5.948], [-5.889, -8.374, 5.948], [-9.969, 2.321, 5.948], [-2.791, -5.67, 5.96], [-10.819, -5.67, 5.96], [-4.831, -0.323, 5.96], [-11.844, -2.978, 5.959], [-5.856, 2.369, 5.959], [-3.816, -2.978, 5.959], [-8.965, -0.358, 5.964], [-6.925, -5.705, 5.964], [-0.937, -0.358, 5.964], [-12.954, -4.945, 6.04], [-6.966, 0.403, 6.04], [-4.926, -4.945, 6.04], [-3.917, -7.618, 6.036], [-7.997, 3.076, 6.036], [-5.957, -2.271, 6.036], [-7.985, -4.558, 7.403], [-1.997, 0.79, 7.403], [-10.025, 0.79, 7.403], [-8.989, -1.918, 7.4], [-6.948, -7.266, 7.4], [-0.96, -1.918, 7.4], [-11.061, -1.164, 7.582], [-9.021, -6.511, 7.582], [-3.032, -1.164, 7.582], [-4.981, -6.474, 7.509], [-9.062, 4.22, 7.509], [-7.022, -1.127, 7.509], [-3.949, -9.185, 7.502], [-8.029, 1.51, 7.502], [-5.989, -3.837, 7.502], [-10.037, -3.823, 7.6], [-4.049, 1.525, 7.6], [-2.009, -3.823, 7.6], [-11.995, -3.05, 8.037], [-6.006, 2.297, 8.037], [-3.966, -3.05, 8.037], [-2.943, -5.715, 8.037], [-10.971, -5.715, 8.037], [-4.983, -0.368, 8.037], [-4.725, -7.934, 9.15], [-8.805, 2.761, 9.15], [-6.765, -2.587, 9.15], [-13.87, -5.287, 9.165], [-7.881, 0.061, 9.165], [-5.841, -5.287, 9.165], [-11.808, -4.519, 9.644], [-5.819, 0.828, 9.644], [-3.779, -4.519, 9.644], [-8.772, -1.941, 9.602], [-6.732, -7.289, 9.602], [-0.744, -1.941, 9.602], [-7.836, -4.395, 9.602], [-1.848, 0.952, 9.602], [-9.876, 0.952, 9.602], [-2.718, -7.163, 9.653], [-6.798, 3.532, 9.653], [-4.758, -1.815, 9.653], [-10.764, -1.044, 9.768], [-8.724, -6.391, 9.768], [-2.736, -1.044, 9.768], [-9.87, -3.766, 9.885], [-3.882, 1.582, 9.885], [-1.842, -3.766, 9.885], [-3.867, -6.076, 11.129], [-11.894, -6.078, 11.133], [-5.906, -0.732, 11.13], [-12.894, -3.386, 11.122], [-6.907, 1.964, 11.122], [-4.866, -3.384, 11.125], [-4.885, -8.02, 11.308], [-8.965, 2.676, 11.313], [-6.924, -2.674, 11.313], [-10.914, -2.568, 11.3], [-8.874, -7.914, 11.299], [-2.886, -2.568, 11.3], [-11.899, -0.01, 11.302], [-9.859, -5.359, 11.303], [-3.87, -0.012, 11.301], [-13.97, -5.295, 11.291], [-7.983, 0.053, 11.285], [-5.943, -5.293, 11.291], [-7.902, -4.545, 11.794], [-1.913, 0.801, 11.792], [-9.942, 0.804, 11.791], [-8.892, -1.862, 11.78], [-6.853, -7.207, 11.781], [-0.865, -1.861, 11.784], [-10.682, -4.075, 12.913], [-4.703, 1.272, 12.914], [-2.655, -4.071, 12.912], [-11.741, -1.419, 12.962], [-9.689, -6.759, 12.96], [-3.699, -1.416, 12.96], [-9.718, -0.658, 13.465], [-7.678, -5.994, 13.492], [-1.682, -0.664, 13.491], [-12.668, -3.353, 13.319], [-6.691, 2.028, 13.319], [-4.633, -3.33, 13.338], [-3.653, -5.934, 13.32], [-11.662, -5.947, 13.34], [-5.68, -0.618, 13.32], [-8.693, -3.316, 13.49], [-6.659, -8.656, 13.468], [-10.739, 2.049, 13.489], [-4.674, -7.912, 13.544], [-8.746, 2.788, 13.539], [-6.706, -2.558, 13.538], [-13.733, -5.237, 13.542], [-7.754, 0.107, 13.549], [-5.705, -5.236, 13.542], [-9.752, -2.182, 14.918], [-7.709, -7.537, 14.918], [-1.734, -2.191, 14.926], [-8.74, -4.863, 14.911], [-2.741, 0.492, 14.903], [-10.766, 0.484, 14.901], [-10.876, -4.11, 15.05], [-4.897, 1.193, 15.018], [-2.822, -4.179, 15.05], [-6.708, -4.085, 15.038], [-4.685, -9.421, 15.019], [-8.751, 1.241, 15.018], [-7.74, -1.405, 15.02], [-5.686, -6.785, 15.021], [-9.762, 3.931, 15.042], [-11.914, -1.486, 15.022], [-9.842, -6.861, 15.055], [-3.88, -1.441, 15.054], [-3.711, -6.027, 15.391], [-11.691, -5.992, 15.415], [-5.765, -0.652, 15.393], [-12.773, -3.327, 15.39], [-6.774, 1.992, 15.392], [-4.686, -3.319, 15.413], [-16.508, -9.966, 17.98], [-20.81, -9.439, 17.867], [-13.8, -6.765, 17.87], [-17.946, -6.195, 17.978], [-12.276, -10.788, 17.651], [-14.882, -14.225, 17.973], [-15.337, -2.771, 17.65], [-19.567, -1.949, 17.989], [-14.123, -9.244, 19.59], [-18.537, -8.578, 19.671], [-11.529, -5.903, 19.675], [-15.694, -5.143, 19.601], [-20.026, -4.563, 19.371], [-12.636, -13.164, 19.596], [-16.96, -12.583, 19.358], [-17.181, -1.223, 19.593], [-14.545, -11.638, 22.563], [-18.814, -10.97, 22.563], [-11.806, -8.296, 22.563], [-16.075, -7.628, 22.563], [-20.344, -6.959, 22.563], [-9.067, -4.954, 22.563], [-13.336, -4.286, 22.563], [-17.605, -3.617, 22.563], [-16.478, -10.078, 24.176], [-20.747, -9.41, 24.176], [-13.739, -6.736, 24.176], [-18.008, -6.068, 24.176], [-12.209, -10.747, 24.176], [-14.948, -14.089, 24.176], [-15.269, -2.726, 24.176], [-19.538, -2.057, 24.176], [-14.142, -9.187, 26.574], [-18.411, -8.519, 26.574], [-11.403, -5.845, 26.574], [-15.672, -5.177, 26.574], [-19.941, -4.508, 26.574], [-12.612, -13.198, 26.574], [-16.881, -12.53, 26.574], [-17.202, -1.166, 26.574], [-14.545, -11.638, 28.187], [-18.814, -10.97, 28.187], [-11.806, -8.296, 28.187], [-16.075, -7.628, 28.187], [-20.344, -6.959, 28.187], [-9.067, -4.954, 28.187], [-13.336, -4.286, 28.187], [-17.605, -3.617, 28.187]]}, "structure_relaxed_by_DFT": {"cell_angstrom": [[-10.068, 5.347, 0.0], [-3.948, -10.695, 0.0], [0.0, 0.0, 33.687]], "elements": ["N", "N", "N", "N", "N", "N", "Mo", "Mo", "Mo", "Mo", "Mo", "Mo", "Mo", "Mo", "Mo", "Mo", "Mo", "Mo", "N", "N", "N", "N", "N", "N", "N", "N", "N", "N", "N", "N", "Mo", "Mo", "Mo", "Mo", "Mo", "Mo", "Mo", "Mo", "Mo", "Mo", "Mo", "Mo", "N", "N", "N", "N", "N", "N", "N", "N", "N", "N", "N", "N", "Mo", "Mo", "Mo", "Mo", "Mo", "Mo", "Mo", "Mo", "Mo", "Mo", "Mo", "Mo", "N", "N", "N", "N", "N", "N", "N", "N", "N", "N", "N", "N", "Mo", "Mo", "Mo", "Mo", "Mo", "Mo", "Mo", "Mo", "Mo", "Mo", "Mo", "Mo", "N", "N", "N", "N", "N", "N", "N", "N", "N", "N", "N", "N", "Mo", "Mo", "Mo", "Mo", "Mo", "Mo", "Mo", "Mo", "Mo", "Mo", "Mo", "Mo", "N", "N", "N", "N", "N", "N", "N", "N", "N", "N", "N", "N", "Mo", "Mo", "Mo", "Mo", "Mo", "Mo", "Mo", "Mo", "Mo", "Mo", "Mo", "Mo", "N", "N", "N", "N", "N", "N", "Bi", "Bi", "Bi", "Bi", "Bi", "Bi", "Bi", "Bi", "Bi", "Bi", "Bi", "Bi", "Bi", "Bi", "Bi", "Bi", "Bi", "Bi", "Bi", "Bi", "Bi", "Bi", "Bi", "Bi", "Bi", "Bi", "Bi", "Bi", "Bi", "Bi", "Bi", "Bi", "Bi", "Bi", "Bi", "Bi", "Bi", "Bi", "Bi", "Bi", "Bi", "Bi", "Bi", "Bi", "Bi", "Bi", "Bi", "Bi"], "positions_angstrom": [[-11.019, -1.142, 5.5], [-8.979, -6.489, 5.5], [-2.991, -1.142, 5.5], [-10.013, -3.822, 5.52], [-4.025, 1.526, 5.52], [-1.985, -3.822, 5.52], [-7.929, -3.026, 5.948], [-5.889, -8.374, 5.948], [-9.969, 2.321, 5.948], [-2.791, -5.67, 5.96], [-10.819, -5.67, 5.96], [-4.831, -0.323, 5.96], [-11.844, -2.978, 5.959], [-5.856, 2.369, 5.959], [-3.816, -2.978, 5.959], [-8.965, -0.358, 5.964], [-6.925, -5.705, 5.964], [-0.937, -0.358, 5.964], [-12.954, -4.945, 6.04], [-6.966, 0.403, 6.04], [-4.926, -4.945, 6.04], [-3.917, -7.618, 6.036], [-7.997, 3.076, 6.036], [-5.957, -2.271, 6.036], [-7.985, -4.558, 7.403], [-1.997, 0.79, 7.403], [-10.025, 0.79, 7.403], [-8.989, -1.918, 7.4], [-6.948, -7.266, 7.4], [-0.96, -1.918, 7.4], [-11.061, -1.164, 7.582], [-9.021, -6.511, 7.582], [-3.032, -1.164, 7.582], [-4.981, -6.474, 7.509], [-9.062, 4.22, 7.509], [-7.022, -1.127, 7.509], [-3.949, -9.185, 7.502], [-8.029, 1.51, 7.502], [-5.989, -3.837, 7.502], [-10.037, -3.823, 7.6], [-4.049, 1.525, 7.6], [-2.009, -3.823, 7.6], [-11.995, -3.05, 8.037], [-6.006, 2.297, 8.037], [-3.966, -3.05, 8.037], [-2.943, -5.715, 8.037], [-10.971, -5.715, 8.037], [-4.983, -0.368, 8.037], [-4.725, -7.934, 9.15], [-8.805, 2.761, 9.15], [-6.765, -2.587, 9.15], [-13.87, -5.287, 9.165], [-7.881, 0.061, 9.165], [-5.841, -5.287, 9.165], [-11.808, -4.519, 9.644], [-5.819, 0.828, 9.644], [-3.779, -4.519, 9.644], [-8.772, -1.941, 9.602], [-6.732, -7.289, 9.602], [-0.744, -1.941, 9.602], [-7.836, -4.395, 9.602], [-1.848, 0.952, 9.602], [-9.876, 0.952, 9.602], [-2.718, -7.163, 9.653], [-6.798, 3.532, 9.653], [-4.758, -1.815, 9.653], [-10.764, -1.044, 9.768], [-8.724, -6.391, 9.768], [-2.736, -1.044, 9.768], [-9.87, -3.766, 9.885], [-3.882, 1.582, 9.885], [-1.842, -3.766, 9.885], [-3.869, -6.089, 11.122], [-11.895, -6.086, 11.123], [-5.91, -0.739, 11.123], [-12.879, -3.374, 11.129], [-6.89, 1.972, 11.13], [-4.848, -3.374, 11.129], [-4.839, -8.047, 11.315], [-8.921, 2.647, 11.318], [-6.88, -2.702, 11.318], [-10.92, -2.552, 11.314], [-8.877, -7.907, 11.312], [-2.89, -2.556, 11.31], [-11.901, -0.026, 11.308], [-9.862, -5.372, 11.304], [-3.875, -0.021, 11.306], [-13.949, -5.264, 11.299], [-7.957, 0.086, 11.297], [-5.92, -5.262, 11.3], [-7.893, -4.544, 11.791], [-1.905, 0.806, 11.78], [-9.932, 0.804, 11.78], [-8.85, -1.856, 11.768], [-6.81, -7.206, 11.77], [-0.822, -1.857, 11.779], [-10.686, -4.08, 12.869], [-4.71, 1.264, 12.881], [-2.658, -4.079, 12.869], [-11.747, -1.425, 12.948], [-9.69, -6.769, 12.932], [-3.704, -1.416, 12.932], [-9.686, -0.654, 13.423], [-7.639, -6.003, 13.45], [-1.657, -0.636, 13.449], [-12.647, -3.373, 13.348], [-6.672, 2.013, 13.347], [-4.617, -3.344, 13.351], [-3.648, -5.916, 13.345], [-11.653, -5.936, 13.348], [-5.673, -0.606, 13.343], [-8.664, -3.296, 13.466], [-6.622, -8.654, 13.446], [-10.695, 2.031, 13.468], [-4.636, -7.911, 13.539], [-8.708, 2.778, 13.524], [-6.674, -2.554, 13.524], [-13.709, -5.221, 13.51], [-7.725, 0.117, 13.528], [-5.677, -5.232, 13.509], [-9.754, -2.183, 14.886], [-7.71, -7.545, 14.88], [-1.722, -2.192, 14.835], [-8.725, -4.871, 14.833], [-2.741, 0.479, 14.877], [-10.763, 0.465, 14.876], [-10.864, -4.116, 15.022], [-4.871, 1.192, 14.99], [-2.812, -4.181, 15.022], [-6.708, -4.087, 15.017], [-4.688, -9.443, 15.026], [-8.764, 1.244, 15.023], [-7.741, -1.429, 15.018], [-5.698, -6.784, 15.018], [-9.758, 3.918, 15.006], [-11.87, -1.472, 14.993], [-9.819, -6.848, 15.016], [-3.853, -1.441, 15.016], [-3.677, -6.015, 15.396], [-11.663, -5.985, 15.409], [-5.726, -0.644, 15.401], [-12.731, -3.323, 15.4], [-6.729, 2.002, 15.405], [-4.652, -3.317, 15.411], [-16.53, -9.976, 17.932], [-20.849, -9.484, 17.784], [-13.851, -6.784, 17.771], [-17.955, -6.214, 17.937], [-12.33, -10.828, 17.563], [-14.901, -14.244, 17.93], [-15.417, -2.797, 17.566], [-19.577, -1.952, 17.943], [-14.16, -9.248, 19.57], [-18.604, -8.614, 19.599], [-11.6, -5.946, 19.595], [-15.718, -5.18, 19.597], [-20.083, -4.586, 19.272], [-12.656, -13.206, 19.577], [-17.03, -12.611, 19.254], [-17.23, -1.227, 19.617], [-14.573, -11.667, 22.171], [-18.842, -10.998, 22.171], [-11.834, -8.325, 22.171], [-16.103, -7.656, 22.171], [-20.372, -6.988, 22.171], [-9.095, -4.982, 22.171], [-13.364, -4.314, 22.171], [-17.633, -3.646, 22.171], [-16.506, -10.107, 23.784], [-20.775, -9.439, 23.784], [-13.767, -6.765, 23.784], [-18.036, -6.096, 23.784], [-12.237, -10.776, 23.784], [-14.976, -14.118, 23.784], [-15.297, -2.754, 23.784], [-19.566, -2.086, 23.784], [-14.17, -9.216, 26.182], [-18.439, -8.547, 26.182], [-11.431, -5.874, 26.182], [-15.7, -5.205, 26.182], [-19.969, -4.537, 26.182], [-12.64, -13.226, 26.182], [-16.909, -12.558, 26.182], [-17.23, -1.195, 26.182], [-14.573, -11.667, 27.795], [-18.842, -10.998, 27.795], [-11.834, -8.325, 27.795], [-16.103, -7.656, 27.795], [-20.372, -6.988, 27.795], [-9.095, -4.982, 27.795], [-13.364, -4.314, 27.795], [-17.633, -3.646, 27.795]]}, "work_of_adhesion_is_capped": "The calculated work to part is larger than the metal's own work of cohesion, so the work of adhesion is the latter. The work to part is the interface's, and a margin of under about 0.1 J/m² doesn't settle which would break first.", "notes_on_the_results": {"warnings": ["To fit the cell, the film's area is reduced by over 5%. The metal's surface energy is that strained film's. The comparison with measurements used unstrained ones, so it doesn't test this one.", "The work to part, the contact angle and any cap on the work of adhesion are the strained film's too. A thick film or a drop would shed the strain, and its values would need a less strained cell."]}, "run_times": ["search of a film's placings with PET-MAD (192 atoms): 176 s on 16 vCPUs (AMD EPYC).", "r²SCAN+rVV10 relaxation of a slab, 5 runs (48 to 192 atoms): 44 to 962 s each on 16 vCPUs (AMD EPYC).", "r²SCAN+rVV10 relaxation of a metal's crystal and slab, 4 runs (2 to 8 atoms): 14 to 62 s each on 16 vCPUs (AMD EPYC, Intel Xeon)."]}